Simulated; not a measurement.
{"formula": "KVO2(SO4)·H2O", "space_group": "P2_12_12_1", "property": "elastic stiffness", "method": {"name": "r²SCAN, from the stresses under strains of about 1% with the atoms relaxed, at 0 K", "program": "dft", "known_error": "In our tests of r²SCAN on semiconductors and insulators without moments, the bulk modulus was typically 6% from the measured one (167 crystals), and the shear modulus 4%, mostly too high (57)."}, "notes": ["The constants are the independent ones, in Voigt's notation, with x along a and y in the plane of a and b.", "The first three moduli are a polycrystal's, as Hill's means of Reuss's and Voigt's bounds, and they give the sound speeds and the Debye temperature. The hydrostatic bulk modulus is a single crystal's, in the limit of zero pressure. The minimum conductivity is Cahill's estimate of what vibrations alone would carry in the same solid fully disordered, at high temperature, and isn't the crystal's.", "An elastically stable crystal can still have unstable vibrations.", "The remaining notes are on the crystal's structure and ground state.", "The gap in r²SCAN is typically 20 to 30% too narrow, by our tests."], "values": {"bulk_modulus_GPa": 32.2, "shear_modulus_GPa": 18.8, "young_modulus_GPa": 47.2, "poisson_ratio": 0.26, "elastically_stable": true, "elastic_constants_GPa": {"C11": 66.3, "C12": 17.6, "C13": 16.7, "C22": 45.9, "C23": 21.2, "C33": 70.3, "C44": 11.8, "C55": 23.5, "C66": 20.3}, "density_g_per_cm3": 2.73, "hydrostatic_bulk_modulus_GPa": 31.7, "bulk_modulus_bounds_GPa": [31.7, 32.6], "shear_modulus_bounds_GPa": [18.0, 19.6], "universal_anisotropy_index": 0.48, "bulk_over_shear_modulus": 1.71, "young_moduli_along_x_y_z_GPa": [58.3, 37.0, 59.3], "linear_compressibilities_along_x_y_z_per_TPa": [9.26, 14.7, 7.58], "longitudinal_sound_speed_km_per_s": 4.57, "transverse_sound_speed_km_per_s": 2.62, "mean_sound_speed_km_per_s": 2.91, "debye_temperature_K": 379, "minimum_lattice_thermal_conductivity_W_per_m_K": 1.0}, "structure": {"cell": {"a": 4.628, "b": 10.798, "c": 11.481}, "sites": [["K", "4a", 0.2057, 0.0932, 0.0904], ["V", "4a", 0.1695, 0.298, 0.403], ["H", "4a", 0.1397, 0.054, 0.3455], ["H", "4a", 0.1939, 0.5741, 0.1543], ["S", "4a", 0.1401, 0.1656, 0.7996], ["O", "4a", 0.0115, 0.6145, 0.1712], ["O", "4a", 0.0366, 0.0466, 0.8454], ["O", "4a", 0.104, 0.7363, 0.7569], ["O", "4a", 0.1191, 0.801, 0.9859], ["O", "4a", 0.1393, 0.8638, 0.2086], ["O", "4a", 0.1937, 0.5686, 0.9242], ["O", "4a", 0.2559, 0.2442, 0.8912]], "relaxed_in": "r²SCAN", "starting_structure": "a calculated one from the Materials Project"}, "ground_state": {"method": "r²SCAN", "program": "dft", "energy_above_hull_meV_per_atom": 1, "magnetic_order": "none"}, "run_times": {"this_property": ["r²SCAN relaxation in a fixed cell for the elastic constants, 7 runs (48 atoms, 32 k-points): from 33 s (5 steps) to 81 s (11 steps) on 16 vCPUs (AMD EPYC), summing to 7.2 min."]}}